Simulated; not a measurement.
{"molecule": "Mo(vtms)(CO)5", "what": "The cross section and rate for the ionisation of pentacarbonyl(vinyltrimethylsilane)molybdenum by electrons, with its polarisability, in the gas", "formula": "C10H12MoO5Si", "ligands": {"vtms": "vinyltrimethylsilane", "CO": "carbonyl"}, "about": "Each species is calculated as one molecule in vacuum, in its lowest form found. Molecules are chosen to fill series, and some have never been made.", "series": ["The ions of Mo(CO)5L (L neutral), in the gas"], "method": {"structure": "The lowest form found of the neutral, a singlet, from starts that the learned potential OrbMol-v2 proposed. It was relaxed in ωB97X-D3(BJ), in PySCF.", "cross_section": "The binary-encounter-Bethe (BEB) model of Kim and Rudd (Phys. Rev. A 50, 3954), a formula with no fitted constant, on the binding and kinetic energies of Hartree–Fock orbitals from PySCF 2.15.1. Those are in def2-TZVP. The level with the largest share (96%) of the orbital that ωB97X-D3(BJ)'s ion lacks is moved to ωB97M-V's vertical ionisation energy, as is any that lies above that, and the others keep Hartree–Fock's energies, which are often too deep. The rates depend strongly on those levels, so they're rougher than the peak. It's the total over all the ions that a collision gives, but leaves out excitation followed by autoionisation. Orbitals of like energies are listed together. Atoms beyond Ne have that basis uncontracted, and SBKJC core potentials, after Huo and Kim (Chem. Phys. Lett. 319, 576). Ionisation from those cores is left out.", "on_G₀W₀'s_levels": "The same sum, on ωB97X-D3(BJ)'s orbitals in that basis, with their binding energies from PySCF's G₀W₀ (density-fitted, by analytic continuation), and with no level moved. Each estimates a band of the photoelectron spectrum, without spin–orbit coupling, though beyond about 20 eV a real band often breaks up into satellites. Levels that DFT puts deeper than 40 eV only keep DFT's energies, and are marked so. A level's make-up is Löwdin's, in the free atoms' orbitals.", "dipole_and_polarisability": "ωB97M-V without its VV10 term, in PySCF, with all electrons in x2c-TZVPPall and diffuse functions. The polarisability is the electronic part alone, from the dipole in small static fields."}, "checks_against_measurements": ["On 1 measured peak cross section of a transition metal's compound, BEB on Hartree–Fock's levels is off by 0.30 Å² (2.0%), but that is too few to judge. BEB on G₀W₀'s levels is off by 9.7%.", "The rates, and the cross sections away from the peak, aren't checked.", "On 23 measured first photoelectron bands of transition metals' compounds (mostly closed shells), G₀W₀ is off by a mean of 0.25 eV (2.6%) and at most 0.7 eV, which passes the limit of 5% that was set beforehand. Their deeper levels aren't checked.", "On 16 measured polarisabilities (of hydrides, halides, three metallocenes and OsO4), ωB97M-V is off by a mean of 0.31 Å³ (3.6%), which passes the limit of 6% that was set beforehand, as do its trends. It had no case like this one, so this counts as unchecked."], "vertical_ionisation_energy_eV": {"ωB97M-V": 7.65, "PBE0-D3(BJ)": 7.91, "r²SCAN-D4": 8.01, "B2GP-PLYP-D3(BJ)": 8.04}, "Hartree–Fock_orbitals_[binding_eV,kinetic_eV,electrons]": [[8.5, 44.8, 2, "moved to the ionisation energy"], [8.6, 43.2, 4], [11.3, 31.0, 2], [12.1, 28.7, 2], [12.4, 29.2, 4], [14.8, 27.0, 6], [15.2, 29.0, 4], [15.5, 25.0, 2], [15.9, 48.3, 4], [16.1, 30.8, 2], [16.6, 46.2, 2], [17.0, 52.1, 6], [17.1, 44.3, 2], [17.6, 49.8, 10], [17.7, 47.2, 6], [18.5, 26.1, 2], [18.9, 48.5, 2], [21.7, 68.9, 8], [22.3, 36.9, 2], [22.5, 60.2, 2], [25.3, 32.9, 4], [26.5, 29.1, 2], [28.8, 37.4, 2], [40.9, 77.5, 10], [49.9, 49.0, 6], [81.0, 32.6, 2], [307.6, 436.1, 20], [561.9, 794.4, 10]], "BEB_cross_section_Å²": {"8 eV": 0.0676, "10 eV": 0.9, "12 eV": 1.97, "15 eV": 4.25, "20 eV": 10.2, "30 eV": 21.0, "50 eV": 30.6, "70 eV": 33.3, "100 eV": 33.2, "200 eV": 27.2, "500 eV": 16.4, "1000 eV": 10.1}, "its_peak": {"eV": 82, "Å²": 33.6}, "BEB_rate_coefficient_for_Maxwellian_electrons_m³_per_s": {"kT = 2 eV": {"value": 1.1e-15, "with_the_methods'_highest_and_lowest_ionisation_energies": [1e-15, 1.1e-15]}, "kT = 3 eV": {"value": 7.1e-15, "with_the_methods'_highest_and_lowest_ionisation_energies": [6.7e-15, 7.1e-15]}, "kT = 5 eV": {"value": 4.1e-14, "with_the_methods'_highest_and_lowest_ionisation_energies": [4e-14, 4.1e-14]}, "kT = 10 eV": {"value": 2.1e-13, "with_the_methods'_highest_and_lowest_ionisation_energies": [2.1e-13, 2.1e-13]}}, "on_G₀W₀'s_levels": {"G₀W₀_levels_[binding_eV,kinetic_eV,electrons,make-up]": [[7.7, 47.6, 2, "64% Mo 4d, 20% O 2p"], [8.0, 45.9, 4, "61% Mo 4d"], [10.5, 32.0, 2, "77% C 2p"], [11.1, 30.2, 4, "65% C 2p"], [11.4, 30.3, 2, "74% C 2p"], [13.6, 42.5, 2, "42% C 2p, 26% C 2s"], [13.7, 32.2, 4, "54% C 2p, 32% H 1s"], [13.7, 50.2, 2, "35% C 2s, 32% C 2p"], [13.8, 27.9, 4, "58% C 2p, 38% H 1s"], [14.4, 29.4, 4, "54% C 2p, 29% H 1s"], [14.5, 35.0, 2, "51% C 2p"], [14.6, 41.7, 2, "35% C 2p, 20% O 2p"], [15.3, 41.5, 2, "45% C 2p, 34% O 2p"], [15.3, 53.7, 8, "60% O 2p, 28% C 2p"], [15.7, 49.8, 10, "56% O 2p, 33% C 2p"], [15.9, 47.4, 4, "52% O 2p, 37% C 2p"], [16.0, 52.3, 2, "40% O 2p, 25% C 2p"], [16.5, 26.8, 2, "60% C 2p"], [18.5, 69.5, 8, "53% O 2p, 20% O 2s"], [19.0, 57.5, 2, "31% O 2p, 29% C 2s"], [19.4, 34.5, 2, "34% C 2s, 28% C 2p"], [22.2, 33.8, 4, "51% C 2s, 37% H 1s"], [23.1, 29.5, 2, "49% C 2s, 31% H 1s"], [24.3, 37.7, 2, "61% C 2s"], [34.4, 78.6, 10, "57% O 2s"], [44.6, 49.3, 6, "96% Mo 4p", "DFT's"], [71.5, 33.0, 2, "92% Mo 4s", "DFT's"], [281.3, 435.4, 20, "99% C 1s", "DFT's"], [525.2, 793.7, 10, "100% O 1s", "DFT's"]], "BEB_cross_section_Å²": {"8 eV": 0.0588, "10 eV": 1.15, "12 eV": 2.6, "15 eV": 5.71, "20 eV": 13.9, "30 eV": 26.4, "50 eV": 36.8, "70 eV": 39.4, "100 eV": 38.7, "200 eV": 31.4, "500 eV": 18.7, "1000 eV": 11.4}, "its_peak": {"eV": 78, "Å²": 39.5}, "BEB_rate_coefficient_for_Maxwellian_electrons_m³_per_s": {"kT = 2 eV": 1.5e-15, "kT = 3 eV": 9.4e-15, "kT = 5 eV": 5.4e-14, "kT = 10 eV": 2.7e-13}, "agreement": "Its first level, at 7.70 eV, is 1% above ωB97M-V's vertical ionisation energy. Its peak is 18% above that on Hartree–Fock's levels, and its rate at kT = 3 eV is 34% above theirs."}, "in_ωB97M-V": {"dipole_moment_D": 2.88, "mean_polarisability_Å³": 31.2}, "atoms_in_ωB97X-D3(BJ)_Å": "Mo 0.000 0.000 0.000; C 0.521 -0.131 2.349; C -0.536 -1.006 2.146; Si -0.324 -2.865 2.332; C -1.125 -3.874 0.977; C 1.495 -3.282 2.483; C -1.171 -3.295 3.948; H 0.362 0.878 2.742; H 1.540 -0.516 2.448; H -1.537 -0.611 2.363; H -0.674 -3.712 -0.013; H -1.016 -4.944 1.221; H -2.202 -3.661 0.902; H 1.928 -2.820 3.385; H 1.605 -4.374 2.586; H 2.096 -2.973 1.617; H -0.735 -2.732 4.788; H -2.248 -3.063 3.908; H -1.069 -4.370 4.169; C -0.017 0.585 -1.915; O -0.026 0.924 -3.010; C -1.100 1.658 0.514; O -1.708 2.587 0.779; C 1.729 1.088 0.181; O 2.688 1.704 0.250; C 1.111 -1.626 -0.565; O 1.736 -2.494 -0.969; C -1.755 -0.979 -0.426; O -2.746 -1.472 -0.705", "run_times": ["ωB97X-D3(BJ) relaxations of a neutral species, with its vibrations, and its single points in four functionals and with spin–orbit coupling, and its ions at that structure, its Hartree–Fock orbitals and its dipole in small fields, in PySCF (29 atoms): 3,635 s on 32 vCPUs (AMD EPYC).", "ωB97X-D3(BJ) single points of a neutral and its cation, with the neutral's Hartree–Fock orbitals and G0W0 levels, in PySCF (29 atoms): 754 s on 32 vCPUs (Intel Xeon)."]}